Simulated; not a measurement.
{"formula": "RbMgH3", "space_group": "P6_3/mmc", "property": "Bader charges", "method": {"name": "r²SCAN, with Bader's analysis of the density", "program": "our DFT code", "known_error": "In our tests on over 100 crystals, our DFT code's and VASP's mean charges of an element differed by 0.01 e in the median, and by about 0.3 e at most, in perchlorates, where our DFT code's match a calculation with all the electrons."}, "notes": ["A Bader charge is not an oxidation state: in a salt it's usually smaller, and in an alloy it also counts how the atoms share the space.", "Our own script averages the atoms' charges, and gives any maximum of the density on a bond between two like atoms of a non-metal or metalloid to those atoms.", "The remaining notes are on the crystal's structure and ground state.", "The gap in r²SCAN is typically 20 to 30% too narrow, by our tests."], "values": {"mean_charges_e": {"Rb": 0.78, "Mg": 1.65, "H": -0.81}, "mean_basin_volumes_Å3": {"Rb": 25.0, "Mg": 6.1, "H": 13.4}}, "structure": {"cell": {"a": 5.885, "c": 14.271}, "sites": [["Rb", "2b", 0, 0, 0.25], ["Rb", "4f", "1/3", "2/3", 0.0956], ["Mg", "2a", 0, 0, 0], ["Mg", "4f", "1/3", "2/3", 0.654], ["H", "6h", 0.5239, 0.0478, 0.25], ["H", "12k", 0.166, 0.332, 0.5798]], "relaxed_in": "r²SCAN", "starting_structure": "a calculated one from the Materials Project"}, "ground_state": {"method": "r²SCAN", "program": "our DFT code", "energy_above_hull_meV_per_atom": 0, "magnetic_order": "none"}, "run_times": {"this_property": ["Our DFT code, r²SCAN single point with Bader charges (30 atoms, 147 k-points): 7 s on 16 vCPUs (AMD EPYC)."]}}